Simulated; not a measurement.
{"formula": "SrFeF5", "space_group": "C2/c", "property": "refractive index and optical absorption", "method": {"name": "r²SCAN+U by independent particles, moved to HSE06's gap, without excitons, local fields, phonons or spin–orbit coupling", "program": "dft", "known_error": "We have no test on magnets, and in our tests on 54 other crystals with direct gaps over 1.2 eV, it missed the refractive index measured below the gap by 3% on average."}, "notes": ["In a magnet one shift for all transitions is crude, and those within an ion's own shell, which colour many such crystals, are missing.", "The onsets share the error of HSE06's gap. In our tests on 44 magnetic insulators of 3d metals, HSE06 missed the measured gap, mostly an edge of absorption, by 0.7 eV on average, and was usually too wide.", "Coordinates of k are in the reciprocal axes of the conventional cell.", "The remaining notes are on the crystal's structure and ground state.", "In our tests on five chlorides and bromides, the gap in r²SCAN with a U was up to 1.5 eV too narrow. We have tested no fluoride, whose gap may be several eV too narrow.", "r²SCAN+U can choose the wrong magnetic order, or give one to a crystal that really has none."], "caution": "Some of these results are doubtful; see the notes after them.", "structure": {"cell": {"a": 9.372, "b": 6.726, "c": 7.866, "beta": 114.91}, "sites": [["Sr", "4e", 0, 0.4533, 0.25], ["Fe", "4a", 0, 0, 0], ["F", "4e", 0, 0.064, 0.25], ["F", "8f", 0.0113, 0.2866, 0.9729], ["F", "8f", 0.2209, 0.0184, 0.613]], "relaxed_in": "r²SCAN+U (U = 2.5 eV on Fe)", "starting_structure": "a calculated one from the Alexandria database"}, "values": {"refractive_index_at_long_wavelengths": 1.46, "electronic_permittivity": 2.14, "refractive_index_at_589_nm": 1.48, "refractive_index_at_589_nm_by_polarisation": {"along c": 1.46, "along b": 1.46, "perpendicular to the bc plane": 1.5}, "birefringence_at_long_wavelengths": 0.031, "birefringence_at_589_nm": 0.035, "abbe_number": 48, "onset_of_direct_absorption_at_1_per_μm_eV": 5.77, "onset_above_band_gap_eV": 0.81, "onset_of_direct_absorption_at_10_per_μm_eV": 6.18, "direct_absorption_at_589_nm_per_μm": 0, "efficiency_of_an_ideal_solar_cell_0.5_μm_thick_by_direct_absorption_percent": 0.0}, "ground_state": {"method": "r²SCAN+U", "program": "dft", "energy_above_hull_meV_per_atom": 32, "magnetic_order": "antiferromagnetic"}, "notes_on_the_results": {"notes": ["Every transition is moved up by 1.32 eV, which makes the least direct gap 4.97 eV, as in HSE06. That is also its band gap.", "The transition across r²SCAN+U's least direct gap, at the zone-boundary point k = (0.5, 0.5, −0.5), is forbidden or nearly so: its Kane energy 2|p|²/m is under 0.01 eV. No transition at that point up to 3.0 eV higher has a mean Kane energy of 1 eV.", "Direct absorption that is under 1 per μm, but can still matter in a thick piece, begins at the least direct gap of 4.97 eV.", "Some polarisation reaches 1 per μm at 5.07 eV, but from 5.13 to 5.76 eV none does, and only at 5.88 eV do they all. The first polarisation lies at 4° from c and the last along b, 90° apart. In between, the strongest absorption falls back to 0.00 per μm, at 5.57 eV.", "Up to 12 eV, the mean ε₂, smoothed by 0.1 eV, has peaks of 1.9 at 6.4 eV, 1.1 at 8.0 eV, 1.0 at 9.1 eV and 0.66 at 10.0 eV.", "A weaker band lies below the main absorption, and the onset at 1 per μm may be either's.", "The remaining notes are on the crystal's structure and ground state.", "The crystal lies 32 meV per atom above another structure of this formula, a measured one (COD 1525539) in space group P2_1/c."]}, "run_times": {"this_property": ["HSE06 single point with band energies (14 atoms, 30 k-points, bands at 8 k-points, spin-polarised): 36 s on 16 vCPUs (AMD EPYC).", "r²SCAN+U single point with independent-particle optics (14 atoms, 196 k-points, 128 bands, k·p interpolation between the k-points, spin-polarised): 76 s on 16 vCPUs (AMD EPYC).", "r²SCAN+U single point with independent-particle optics (14 atoms, 196 k-points, 1 k-point for the optics, 47 empty bands, spin-polarised): 52 s on 16 vCPUs (AMD EPYC).", "Together these used 44 vCPU-minutes."]}}